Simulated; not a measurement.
{"formula": "La2CuAu", "space_group": "Amm2", "property": "Bader charges", "method": {"name": "r²SCAN, with Bader's analysis of the density", "program": "our DFT code", "known_error": "In our tests on over 100 crystals, our DFT code's and VASP's mean charges of an element differed by 0.01 e in the median, and by about 0.3 e at most, in perchlorates, where our DFT code's match a calculation with all the electrons."}, "notes": ["A Bader charge is not an oxidation state: in a salt it's usually smaller, and in an alloy it also counts how the atoms share the space.", "Our own script averages the atoms' charges, and gives any maximum of the density on a bond between two like atoms of a non-metal or metalloid to those atoms.", "Electrons between the atoms, as in an electride, count as an atom's unless the density has a maximum there.", "The values leave out spin–orbit coupling."], "structure": {"cell": {"a": 4.703, "b": 3.971, "c": 11.388}, "sites": [["La", "2a", 0, 0, 0], ["La", "2b", 0.5, 0, 0.2714], ["Cu", "2a", 0, 0, 0.7121], ["Au", "2b", 0.5, 0, 0.5591]], "relaxed_in": "r²SCAN", "starting_structure": "a calculated one from the Alexandria database"}, "values": {"mean_charges_e": {"La": 1.34, "Cu": -1.07, "Au": -1.62}, "mean_basin_volumes_Å3": {"La": 25.1, "Cu": 24.9, "Au": 31.3}}, "ground_state": {"method": "r²SCAN", "program": "our DFT code", "energy_above_hull_meV_per_atom": 19, "magnetic_order": "none"}, "notes_on_the_results": {"notes": ["The remaining notes are on the crystal's structure and ground state.", "The crystal's relaxation began in space group Pm with 4 atoms in the primitive cell, and ended within 0.03 Å of the higher symmetry of space group Amm2.", "Another structure of this formula, one from OQMD in space group Pmn2_1, lies 7 meV per atom below the crystal."]}, "run_times": {"this_property": ["Our DFT code, r²SCAN single point with Bader charges (4 atoms, 1,920 k-points): 10 s on 16 vCPUs (AMD EPYC)."]}}